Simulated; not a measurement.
{"formula": "Dy5Si3C", "space_group": "P6_3/mcm", "property": "optical response and colour of a metal", "method": {"name": "r²SCAN", "program": "our DFT code", "known_error": "In our tests on 21 metals, its reflectance near 633 nm missed the measured one by 4 percentage points in the median, but by 19 to 28 in copper, TiN and AuAl₂, and in an earlier test by 38 in VN."}, "notes": ["The spectrum is that of independent particles, without local fields or spin–orbit coupling. The free electrons' damping isn't calculated, but taken as 0.1 eV. The transitions between bands are smeared by 0.1 eV, and their lifetimes, which would smooth peaks and dips, are left out.", "A reflectance is a flat surface's at normal incidence, and the colour is that of its mirror reflection in daylight. They and ε are means over polarisations. The film is free-standing and has that mean ε, and the sunlight is AM1.5G. The sphere is far smaller than the wavelength, and a value for a range is a mean over photon energy. The dip is the lowest clear local minimum from 390 to 750 nm, and its place is only rough.", "The 4f electrons of Dy are held in the core, so every transition from or to them is missing.", "The lowest plasmon is taken as the first energy at which ε₁ rises through zero with an ε₂ under 2, or under 5 if that zero is sharp. The strongest peak of energy loss can lie far higher. Over 8 eV ε₁ often grazes zero, so the plasmon can be many eV wide, and another zero could have counted. Its energy hasn't been tested against measurement.", "The remaining notes are on the crystal's structure and ground state.", "Dy is calculated as trivalent, with its 4f electrons held in the core, so their moment and levels are left out. Its PAW file is pslibrary's, regenerated with an added f projector that was set by agreement with VASP."], "values": {"unscreened_plasma_energy_of_free_electrons_eV": 1.97, "least_unscreened_plasma_energy_over_polarisations_eV": 1.19, "polarisation_of_plasmon_and_onset": "along c", "lowest_plasmon_eV": 14.98, "interband_onset_eV": null, "reflectance_percent": {"450 nm": 43, "550 nm": 47, "633 nm": 42, "650 nm": 41}, "permittivity_at_633_nm": {"ε1": 7.0, "ε2": 14}, "dip_in_reflectance": {"wavelength_nm": 670, "reflectance_percent": 41}, "interband_ε2": {"0.5 eV": 28, "0.75 eV": 18, "1 eV": 29, "1.25 eV": 23, "1.5 eV": 14, "2 eV": 14, "3 eV": 12, "5 eV": 9.8}, "colour_CIELAB": {"L*": 73, "a*": -6, "b*": 3, "C*": 7}, "sunlight_absorbed_by_an_opaque_piece_percent": 53, "daylight_through_a_10_nm_film_percent": 28, "width_of_hyperbolic_range_eV": 0.0, "absorption_of_a_small_sphere_in_water_um2_per_um3": {"400 to 700 nm": 16, "700 to 1350 nm": 6.6}, "mean_interband_ε2_from_800_to_2500_nm": 22}, "structure": {"cell": {"a": 8.423, "c": 6.446}, "sites": [["Dy", "4d", "1/3", "2/3", 0], ["Dy", "6g", 0.2217, 0, 0.25], ["Si", "6g", 0.5891, 0, 0.25], ["C", "2b", 0, 0, 0]], "relaxed_in": "r²SCAN", "starting_structure": "a calculated one from the Materials Project"}, "ground_state": {"method": "r²SCAN", "program": "our DFT code", "energy_above_hull_meV_per_atom": 45, "magnetic_order_without_4f_moments": "none"}, "notes_on_the_results": {"notes": ["The free electrons' plasma energy is 1.97 eV (1.2 across c and 3.0 along c). The plasmon is given for light polarised along c, where the crystal conducts best. That polarisation's ε₁ first rises through zero at 0.74 eV, but with an ε₂ of 15 that is too damped to count as a plasmon. The lowest zero that is sharp, or has little loss, is the plasmon at 14.98 eV.", "Up to 8 eV, the mean ε₂ of the transitions between bands has local peaks of 32 at 1.1 eV, 18 at 2.3 eV and 9.8 at 5.1 eV. For light polarised along c, the ε₂ of the transitions between bands is already over 1 at 0.3 eV, the lowest energy that is looked at, so no onset is given. A clear window, in which it stays under 1 just above the plasmon, is looked for only where the plasmon lies under 5 eV.", "At 633 nm, depending on the polarisation, it reflects 40% across c and 45% along c, a contrast of 6 points by the unrounded values.", "The absorption of a small sphere of it in water has no strong, clear peak between 0.5 and 5 eV, but rises to 42 μm² per μm³ by 5 eV. The sphere's plasmon needs ε₁ near −3.5 and a small ε₂.", "From 2.34 eV to 3.13 eV, ε₁ is negative for one polarisation and positive for another, and that is the widest of several such stretches. But to count as hyperbolic it has to be larger in size than ε₂ in both, and no such range is 0.05 eV wide. Within that stretch it comes nearest at 2.56 eV, where ε is 3.5 + 12i across c and −3.9 + 13i along c."]}, "run_times": {"this_property": ["Our DFT code, r²SCAN single point with independent-particle optics (18 atoms, 175 k-points, 162 empty bands): 26 min on 4 vCPUs (AMD EPYC)."]}}